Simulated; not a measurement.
{"formula": "Na2LiRhH6", "space_group": "P-3m1", "property": "relaxed structure and formation energy", "method": {"name": "r²SCAN", "program": "dft", "known_error": "On compounds other than oxides and halides in our tests, it missed measured formation enthalpies by 0.06 eV per atom and volumes by 1.6% on average. Its competing phases and elements may have used any of our builds. Put on one zero, their energies agreed within 0.13 meV per atom in nine of ten, but about one magnetic run in fifty ended in another state."}, "notes": ["A learned potential took the relaxation's first steps, and DFT finished it. No distortion of lower symmetry was looked for, except any that an order of spins or orbitals brings, so the crystal may be unstable against one.", "The hull is built from a list of measured and predicted phases of these elements, in the same method. Most of those were relaxed by a learned potential and then loosely by DFT, which in a few left the potential's cell as it was.", "In our tests the cohesive energies of 22 transition metals missed by 0.4 eV per atom on average, and a compound carries its elements' errors in proportion.", "The formation energy leaves out zero-point energy, which matters with so much hydrogen.", "The formation energy is relative to bcc Na, bcc Li, fcc Rh and H₂ molecules.", "The gap in r²SCAN is typically 20 to 30% too narrow, by our tests."], "structure": {"cell": {"a": 5.183, "c": 4.957}, "sites": [["Na", "2d", "1/3", "2/3", 0.354], ["Li", "1a", 0, 0, 0], ["Rh", "1b", 0, 0, 0.5], ["H", "6i", 0.1488, 0.8512, 0.6987]], "relaxed_in": "r²SCAN", "before_relaxation": {"source": "a calculated one, made by putting other elements into a structure from the Materials Project or the Crystallography Open Database and relaxing it with the learned potential PET-OMat", "space_group": "P-3m1", "cell": {"a": 5.225, "c": 4.949}, "sites": [["Na", "2d", "1/3", "2/3", 0.3475], ["Li", "1a", 0, 0, 0], ["Rh", "1b", 0, 0, 0.5], ["H", "6i", 0.1489, 0.8511, 0.7004]]}}, "values": {"formation_energy_eV_per_atom": -0.439, "energy_above_hull_meV_per_atom": 0, "cohesive_energy_eV_per_atom": 2.76, "band_gap_eV": 3.32, "gap_is_direct": false, "least_direct_gap_eV": 3.44, "density_g_per_cm3": 2.33, "volume_Å3_per_atom": 11.53, "magnetic_order": "none", "dimensions_of_bonding": 3, "is_polar": false, "nearest_neighbours_Å": {"Rh–H": 1.66, "Li–H": 2.0, "Na–H": 2.38}, "neighbours": {"Na": "9 H (3 at 2.38 and 6 at 2.61 Å)", "Li": "6 H at 2.00 Å", "Rh": "6 H at 1.66 Å [RhH₆ octahedron]", "H": "1 Rh at 1.66 Å, 1 Li at 2.00 Å and 3 Na (1 at 2.38 and 2 at 2.61 Å)"}, "shortest_distances_of_other_pairs_Å": {"Li–Rh": 2.48, "Na–Rh": 3.08, "Na–Na": 3.32, "Na–Li": 3.47}, "lowest_mixture_of_other_formulas": [{"formula": "Na3RhH6", "space_group": "Pnma", "share_of_atoms": 0.667, "formation_energy_eV_per_atom": -0.415, "structure_is_from": "the Materials Project"}, {"formula": "Li3RhH6", "space_group": "Pnma", "share_of_atoms": 0.333, "formation_energy_eV_per_atom": -0.474, "structure_is_from": "the Materials Project"}], "energy_above_that_mixture_meV_per_atom": -5}, "notes_on_the_results": {"notes": ["Through its 9 H, Na shares faces with 3 Na and 3 Rh, edges with 3 Li, and corners with 6 Na and 3 Li. Through its 6 H, Li shares faces with 2 Rh, edges with 6 Na, and corners with 6 Na. Through its 6 H, Rh shares faces with 6 Na and 2 Li.", "Another structure of this formula, one from Alexandria in space group Fm-3m, lies 4 meV per atom above the crystal, which counts as a tie, and its volume is about 19% smaller.", "No moments survive from a start with parallel spins.", "The band gap is indirect, from A to L. The least direct gap lies at L."]}, "run_times": {"relaxation_and_ground_state": ["r²SCAN single point, 2 runs (10 atoms): 6 s (5×5×5 k-mesh, spin-polarised) and 11 s (392 k-points) on 4 vCPUs (AMD EPYC).", "r²SCAN relaxation (10 atoms, 5×5×5 k-mesh, 6 steps): 8 s on 4 vCPUs (Intel Xeon).", "r²SCAN single point with band energies, 3 runs (10 atoms, 5×5×5 k-mesh): from 5 s (bands at 28 k-points) to 6 s (bands at 75 k-points) on 4 vCPUs, summing to 16 s.", "Together these used 2.7 vCPU-minutes."]}}